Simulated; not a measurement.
{"subject": "Diffusion of Mo in place of Al, with one Al vacancy, along the Σ5 (310)[001] symmetric tilt boundary of RhAl (CsCl type)", "series": ["Vacancies, alone or with a guest, diffusing along the Σ5 (310)[001] symmetric tilt boundary of RhAl (CsCl type), in which the moving element changes", "Diffusion of Mo in place of Al, with one Al vacancy, along grain boundaries of RhAl (CsCl type), in which the boundary changes"], "method": "Plane-wave PAW r²SCAN, at a cutoff of 450 eV, with no spin–orbit coupling, zero-point energy, tunnelling or entropy. The periodic cell has 156 sites and one defect, 8.9 Å from its images. Its size is fixed, as are the atoms at its second boundary, 12.7 Å away. The perfect crystal's cell has 128 sites, and meshes that are about as dense. A learned potential proposed the defect's forms and the hops between them, some of several atoms at once, within about 4.5 Å of the boundary. An optimiser of ours then relaxed on r²SCAN's forces the forms that might be lowest, and the forms and saddles of the lowest routes, aiming at 0.03 eV/Å, on 5 k-points and with a Gaussian smearing of 0.25 eV. Those runs had no spin. It passed by those of the host's hops that the potential, corrected by the case's DFT results, put about 0.3 eV or more under their route's top. Hops in which atoms pass from site to site in a ring round the cell, or that take an antisite about half its width from the rest of the defect, were left out. Each relaxed hop was traced from end to end, in steps that move no atom by more than about 1 Å, so a short one may have no points but its ends and its top. No frequencies were calculated. Each energy is a single point on 27 k-points, with a search for lower electronic states, extrapolated from a smearing of 0.15 eV. There the program solves a few k-points and interpolates to the rest, and the search's trials take a coarser mesh. The other methods are such single points on r²SCAN's deciding structures, on 27 k-points, scaled to their own volume of RhAl: PBEsol (360 eV, lengths × 0.9977) and RPBE (360 eV, lengths × 1.0142). Lengths, charges and moments are r²SCAN's. A route is a chain of hops that carries Mo on without end, at least partly along the named direction, and its migration barrier is its highest point over that defect's lowest form. A guest and its vacancy or extra atom travel together, within about half the cell's width, so routes on which they part are left out. Of the host's atoms only Al was sent from site to site, so forms and routes with antisites weren't sought, though any that turned up count. They could raise or lower the barrier. Each migration barrier counts from the lowest state in its own cell, so where the boundary binds the mover it can have a higher one than the crystal and still carry more.", "known_errors": "In random cases without a gap, a second search, twice as hard and on another potential, changed the easiest direction's value by 0.03 eV on average (2% of the mean value), and by over 0.1 eV in 4 of 32, and the other direction's by 0.02 eV on average (1% of the mean value), and by over 0.1 eV in 3 of 32. In tests, mostly of metals' grain boundaries, a new search in a cell of about twice the area changed the easiest direction's value by 0.15 eV on average (8% of the mean value), and by over 0.1 eV in 7 of 12, and the other direction's by 0.13 eV on average (6% of the mean value), and by over 0.1 eV in 3 of 11. One ordered boundary or interface at 0 K isn't a real one, which is more disordered and has many routes. ", "lab_check": "Too few measurements could be compared to pass or fail our migration barriers in conducting compounds. The mean error of r²SCAN was 1.56 eV for 3 loosely measured activation energies of guests in films of TiN (205% of their size, with all of ours too high). Such measurements disagree widely, and a film may have open gaps between its grains.", "clean_boundary": {"method": "r²SCAN", "crystal": "CsCl type", "sigma": 5, "disorientation_deg": 36.87, "energy_J_m2": 1.503, "excess_volume_A": 0.47, "work_of_separation_J_m2": 3.5, "roomiest_hole_radius_A": 2.24, "roomiest_hole_radius_in_the_bulk_A": 1.67, "repeat_in_coincidence_cells": 1, "found_by": "A search of 1,000 trials on interatomic potentials, ranked by the learned PET-MAD, varied the grains' slide, the boundary's number of atoms and its repeat, at the crystal's composition. r²SCAN relaxed the lowest candidates, and this is the lowest of those that ended soundly, or the simplest that ties with it."}, "doubts": ["Some of these results are doubtful; see the notes after them."], "in_the_perfect_crystal": [{"defect": "Mo in place of Al, with one Al vacancy", "searched": {"PET-MAD": {"starts": 20, "forms": 4, "paths": 4}, "r²SCAN": {"forms": 4, "paths": 1}}, "forms": [{"form": "A", "Mo": {"neighbours_A": {"Rh": [2.57, 2.6, 2.6, 2.6, 2.61, 2.62, 2.62, 2.63], "Al": [2.97, 2.98, 2.98, 3.01, 3.02, 3.02]}, "next_atom_beyond_those_A": 4.19, "Voronoi_volume_A3": 13.6, "from_the_nearest_Al_site_A": 0.04, "Bader_charge_e": 0.79, "moment_muB": 1.29}, "emptiest_Al_site_before_it_was_emptied": {"neighbours_A": {"Rh": [2.58, 2.58, 2.58, 2.58, 2.58, 2.58, 2.58, 2.58], "Al": [2.98, 2.98, 2.98, 2.98, 2.98, 2.98]}, "next_atom_beyond_those_A": 4.21, "Voronoi_volume_A3": 13.2}, "nearest_atom_to_that_site_now_A": 2.55, "Mo_to_that_A": 5.11, "over_the_lowest_form_eV": {"r²SCAN": 0.0}}, {"form": "B", "Mo": {"neighbours_A": {"Rh": [2.55, 2.55, 2.55, 2.55, 2.64, 2.64, 2.64, 2.64], "Al": [2.98, 2.98, 2.99, 2.99, 3.07]}, "next_atom_beyond_those_A": 4.13, "Voronoi_volume_A3": 13.8, "from_the_nearest_Al_site_A": 0.08, "Bader_charge_e": 0.87, "moment_muB": 0.75}, "emptiest_Al_site_before_it_was_emptied": {"neighbours_A": {"Rh": [2.58, 2.58, 2.58, 2.58, 2.58, 2.58, 2.58, 2.58], "Al": [2.98, 2.98, 2.98, 2.98, 2.98, 2.98]}, "next_atom_beyond_those_A": 4.21, "Voronoi_volume_A3": 13.2}, "nearest_atom_to_that_site_now_A": 2.57, "Mo_to_that_A": 2.9, "over_the_lowest_form_eV": {"r²SCAN": 0.05}}, {"form": "C", "Mo": {"neighbours_A": {"Rh": [2.57, 2.57, 2.61, 2.61, 2.61, 2.61, 2.63, 2.63], "Al": [2.97, 2.97, 2.99, 2.99, 3.02, 3.02]}, "next_atom_beyond_those_A": 4.2, "Voronoi_volume_A3": 13.5, "from_the_nearest_Al_site_A": 0.04, "Bader_charge_e": 0.8, "moment_muB": 1.23}, "emptiest_Al_site_before_it_was_emptied": {"neighbours_A": {"Rh": [2.58, 2.58, 2.58, 2.58, 2.58, 2.58, 2.58, 2.58], "Al": [2.98, 2.98, 2.98, 2.98, 2.98, 2.98]}, "next_atom_beyond_those_A": 4.21, "Voronoi_volume_A3": 13.2}, "nearest_atom_to_that_site_now_A": 2.59, "Mo_to_that_A": 4.17, "over_the_lowest_form_eV": {"r²SCAN": 0.06}}], "main_hops": [{"hop": 1, "between_forms": ["B", "B"], "atoms_that_move_A": [["Mo", 2.82]], "Mo_at_the_top": {"neighbours_A": {"Rh": [2.38, 2.38, 2.38, 2.39]}, "next_atom_beyond_those_A": 3.3, "Voronoi_volume_A3": 17.8, "Bader_charge_e": 0.93, "moment_muB": 1.32}, "top_over_its_two_ends_eV": {"r²SCAN": [3.09, 3.09]}, "top_over_the_lowest_form_eV": {"r²SCAN": 3.14}}], "lowest_route_in_any_direction": {"hops_in_a_repeat": 5, "repeat_A": 2.98, "highest_hop": 1, "migration_barrier_eV": {"r²SCAN": 3.14, "PBEsol": 3.15, "RPBE": 2.84}}}], "at_the_boundary": [{"defect": "Mo in place of Al, with one Al vacancy", "searched": {"PET-MAD": {"starts": 91, "forms": 66, "paths": 112}, "r²SCAN": {"forms": 12, "paths": 7}}, "forms": [{"form": "A", "Mo": {"height_A": 0.0, "neighbours_A": {"Rh": [2.6, 2.6, 2.89, 2.89, 2.89, 2.89], "Al": [2.74, 3.2, 3.2, 3.2, 3.2]}, "next_atom_beyond_those_A": 3.57, "Voronoi_volume_A3": 18.4, "from_the_nearest_Al_site_A": 1.34, "moment_muB": 1.48}, "emptiest_Al_site_before_it_was_emptied": {"height_A": 1.3, "neighbours_A": {"Rh": [2.5, 2.5, 2.53, 2.53, 2.62, 2.62], "Al": [2.6, 2.84, 2.9, 2.98, 2.98, 3.13]}, "next_atom_beyond_those_A": 3.96, "Voronoi_volume_A3": 14.2}, "nearest_atom_to_that_site_now_A": 1.34, "Mo_to_that_A": 1.34, "over_the_lowest_form_eV": {"r²SCAN": 0.0}}, {"form": "B", "Mo": {"height_A": 0.03, "neighbours_A": {"Rh": [2.62, 2.66, 2.68, 2.71, 2.86, 2.86, 2.87, 2.87], "Al": [2.8, 2.82, 2.94, 2.99, 3.28, 3.33]}, "next_atom_beyond_those_A": 4.02, "Voronoi_volume_A3": 15.7, "from_the_nearest_Al_site_A": 0.28}, "emptiest_Al_site_before_it_was_emptied": {"height_A": 1.3, "neighbours_A": {"Rh": [2.5, 2.5, 2.53, 2.53, 2.62, 2.62], "Al": [2.6, 2.84, 2.9, 2.98, 2.98, 3.13]}, "next_atom_beyond_those_A": 3.96, "Voronoi_volume_A3": 14.2}, "nearest_atom_to_that_site_now_A": 2.27, "Mo_to_that_A": 4.12, "over_the_lowest_form_eV": {"r²SCAN": 0.19}}, {"form": "C", "Mo": {"height_A": 1.08, "neighbours_A": {"Al": [2.47, 2.98, 2.98, 3.0, 3.01, 3.04], "Rh": [2.54, 2.55, 2.63, 2.66, 2.67, 2.68]}, "next_atom_beyond_those_A": 3.85, "Voronoi_volume_A3": 14.8, "from_the_nearest_Al_site_A": 0.25, "moment_muB": 0.54}, "emptiest_Al_site_before_it_was_emptied": {"height_A": 1.3, "neighbours_A": {"Rh": [2.5, 2.5, 2.53, 2.53, 2.62, 2.62], "Al": [2.6, 2.84, 2.9, 2.98, 2.98, 3.13]}, "next_atom_beyond_those_A": 3.96, "Voronoi_volume_A3": 14.2}, "nearest_atom_to_that_site_now_A": 2.23, "Mo_to_that_A": 3.82, "over_the_lowest_form_eV": {"r²SCAN": 0.79}}, {"form": "D", "Mo": {"height_A": 1.95, "neighbours_A": {"Rh": [2.4, 2.4]}, "next_atom_beyond_those_A": 2.66, "Voronoi_volume_A3": 14.7, "from_the_nearest_Al_site_A": 0.14}, "emptiest_Al_site_before_it_was_emptied": {"height_A": 3.06, "neighbours_A": {"Rh": [2.47, 2.47, 2.59, 2.59, 2.6, 2.6, 2.61, 2.61], "Al": [2.95, 2.98, 2.98, 2.98, 3.01, 3.2]}, "next_atom_beyond_those_A": 4.18, "Voronoi_volume_A3": 13.2}, "nearest_atom_to_that_site_now_A": 2.39, "Mo_to_that_A": 2.87, "over_the_lowest_form_eV": {"r²SCAN": 1.44}}, {"form": "E", "Mo": {"height_A": 2.88, "neighbours_A": {"Rh": [2.39, 2.39, 2.59, 2.59, 2.65, 2.65, 2.75, 2.75]}, "next_atom_beyond_those_A": 3.01, "Voronoi_volume_A3": 13.9, "from_the_nearest_Al_site_A": 0.22}, "emptiest_Al_site_before_it_was_emptied": {"height_A": 1.94, "neighbours_A": {"Rh": [2.51, 2.51, 2.64, 2.64, 2.69, 2.69, 2.71, 2.71], "Al": [2.9, 2.98, 2.98, 3.01, 3.16]}, "next_atom_beyond_those_A": 3.88, "Voronoi_volume_A3": 14.4}, "nearest_atom_to_that_site_now_A": 2.52, "Mo_to_that_A": 2.82, "over_the_lowest_form_eV": {"r²SCAN": 1.68}}], "main_hops": [{"hop": 1, "between_forms": ["one that isn't listed", "one that isn't listed"], "atoms_that_move_A": [["Mo", 2.83]], "Mo_at_the_top": {"height_A": 0.84, "neighbours_A": {"Rh": [2.4, 2.42, 2.52], "Al": [2.56, 2.56]}, "next_atom_beyond_those_A": 3.23, "Voronoi_volume_A3": 17.6, "moment_muB": 0.67}, "top_over_the_lowest_form_eV": {"r²SCAN": 1.67}}, {"hop": 2, "between_forms": ["C", "A"], "atoms_that_move_A": [["Al", 2.85], ["Mo", 1.09]], "Mo_at_the_top": {"height_A": 0.9, "neighbours_A": {"Rh": [2.49, 2.59, 2.66, 2.71, 2.73, 2.78], "Al": [2.59, 2.9, 3.05, 3.05, 3.15, 3.18]}, "next_atom_beyond_those_A": 3.57, "Voronoi_volume_A3": 16.0, "moment_muB": 0.83}, "top_over_its_two_ends_eV": {"r²SCAN": [0.99, 1.78]}, "top_over_the_lowest_form_eV": {"r²SCAN": 1.78}}, {"hop": 3, "between_forms": ["D", "E"], "atoms_that_move_A": [["Mo", 2.69]], "Mo_at_the_top": {"height_A": 2.16, "neighbours_A": {"Rh": [2.24, 2.27, 2.42]}, "next_atom_beyond_those_A": 2.71, "Voronoi_volume_A3": 18.3, "moment_muB": 0.44}, "top_over_its_two_ends_eV": {"r²SCAN": [3.05, 2.81]}, "top_over_the_lowest_form_eV": {"r²SCAN": 4.49}}], "lowest_route_along_[001]": {"hops_in_a_repeat": 6, "repeat_A": {"[001]": 2.98, "[1-30]": 0.0}, "highest_hop": 2, "migration_barrier_eV": {"r²SCAN": 1.78, "PBEsol": 1.57, "RPBE": 1.47}}, "lowest_route_along_[1-30]": {"hops_in_a_repeat": 19, "repeat_A": {"[001]": 0.0, "[1-30]": 9.42}, "highest_hop": 3, "migration_barrier_eV": {"r²SCAN": 4.49, "PBEsol": 4.34, "RPBE": 3.9}}}], "result": {"in the perfect crystal": {"migration_barrier_eV": {"r²SCAN": 3.14, "PBEsol": 3.15, "RPBE": 2.84}}, "along [001]": {"migration_barrier_eV": {"r²SCAN": 1.78, "PBEsol": 1.57, "RPBE": 1.47}}, "along [1-30]": {"migration_barrier_eV": {"r²SCAN": 4.49, "PBEsol": 4.34, "RPBE": 3.9}}, "segregation_energy_eV_negative_if_bound": {"r²SCAN": -1.63, "PBEsol": -1.54, "RPBE": -1.34}, "easiest_top_over_the_lowest_state_in_the_perfect_crystal_eV": {"r²SCAN": 0.15, "PBEsol": 0.03, "RPBE": 0.13}, "easiest_direction_less_the_perfect_crystal_eV": {"r²SCAN": -1.36, "PBEsol": -1.57, "RPBE": -1.38}, "agreement": "The methods agree on the sign. In r²SCAN, PBEsol and RPBE the migration barrier is lower along the boundary. They span 0.21 eV, or 13% of the largest.", "with_the_segregation_energy_counted": {"about": "That difference plus the segregation energy is the change in the activation energy of the flux that this defect carries, while it's dilute and in equilibrium with the perfect crystal. A strongly bound one soon fills its sites, and then gains less. Another defect may carry more.", "easiest_direction_less_the_perfect_crystal_eV": {"r²SCAN": -2.99, "PBEsol": -3.11, "RPBE": -2.71}, "agreement": "The methods agree on the sign. In r²SCAN, PBEsol and RPBE that flux has a lower activation energy along the boundary. They span 0.40 eV, or 13% of the largest."}, "log10_rates": {"about": "The common logarithm of (kT/h) exp(−E/kT), per second, with that migration barrier as E. The prefactor is assumed, and entropies and correlation are left out, so it may be off by a few powers of ten. It's for a defect that is already there.", "at_100_C": {"easiest direction": {"r²SCAN": -11.2, "PBEsol": -8.3, "RPBE": -7.0, "spread": 4.2}, "perfect crystal": {"r²SCAN": -29.5, "PBEsol": -29.7, "RPBE": -25.5, "spread": 4.2}}, "at_400_C": {"easiest direction": {"r²SCAN": -0.2, "PBEsol": 1.4, "RPBE": 2.1, "spread": 2.3}, "perfect crystal": {"r²SCAN": -10.4, "PBEsol": -10.4, "RPBE": -8.1, "spread": 2.3}}}}, "structures": {"of": "Mo in place of Al, with one Al vacancy, at the boundary, relaxed in r²SCAN", "cell_A": [[8.9356, 0.0, 0.0], [0.0, 9.419, 0.0], [0.0, 0.0, 25.4271]], "boundary_at_z_A": 12.71, "symbols": "Rh Rh Rh Rh Rh Rh Rh Rh Rh Al Al Al Al Al Al Al Al Al Al Al Al Al Al Al Rh Rh Rh Rh Rh Rh Rh Rh Rh Rh Rh Rh Rh Rh Rh Rh Rh Rh Rh Rh Rh Rh Rh Rh Rh Rh Rh Rh Rh Rh Rh Rh Rh Rh Rh Rh Rh Rh Rh Rh Rh Rh Rh Rh Rh Rh Rh Rh Rh Rh Rh Rh Rh Rh Rh Rh Rh Rh Rh Rh Rh Rh Rh Rh Rh Rh Rh Rh Rh Al Al Al Al Al Al Al Al Al Al Al Al Al Al Al Al Al Al Al Al Al Al Al Al Al Al Al Al Al Al Al Al Al Al Al Al Al Al Al Al Al Al Al Al Al Al Al Al Al Al Al Al Al Al Al Al Al Al Al Al Al Mo", "lowest_form_A": [[0.0, 4.36, 0.0], [0.0, 1.32, 1.29], [0.0, 1.32, 24.13], [2.98, 4.36, 0.0], [2.98, 1.32, 1.29], [2.98, 1.32, 24.13], [5.96, 4.36, 0.0], [5.96, 1.32, 1.29], [5.96, 1.32, 24.13], [1.49, 8.92, 0.0], [1.49, 6.07, 1.3], [1.49, 3.24, 1.94], [1.49, 3.24, 23.49], [1.49, 6.07, 24.12], [4.47, 8.92, 0.0], [4.47, 6.07, 1.3], [4.47, 3.24, 1.94], [4.47, 3.24, 23.49], [4.47, 6.07, 24.12], [7.45, 8.92, 0.0], [7.45, 6.07, 1.3], [7.45, 3.24, 1.94], [7.45, 3.24, 23.49], [7.45, 6.07, 24.12], [0.0, 7.96, 2.09], [-0.0, 5.1, 3.07], [-0.0, 2.35, 4.04], [-0.0, 8.94, 4.98], [-0.0, 6.11, 5.88], [0.0, 3.3, 6.88], [-0.0, 0.49, 7.8], [0.0, 7.07, 8.7], [0.04, 4.3, 9.7], [0.07, 1.48, 10.74], [-0.01, 8.05, 11.42], [0.0, 5.17, 12.72], [-0.01, 8.05, 14.01], [0.07, 1.48, 14.68], [0.04, 4.3, 15.73], [0.0, 7.07, 16.72], [0.0, 0.49, 17.62], [0.0, 3.3, 18.55], [-0.0, 6.11, 19.55], [-0.0, 8.94, 20.45], [-0.0, 2.35, 21.39], [-0.0, 5.11, 22.36], [-0.0, 7.96, 23.34], [2.98, 7.96, 2.09], [2.98, 5.1, 3.07], [2.98, 2.35, 4.04], [2.98, 8.94, 4.98], [2.98, 6.11, 5.88], [2.98, 3.3, 6.88], [2.98, 0.49, 7.8], [2.98, 7.07, 8.7], [2.94, 4.3, 9.7], [2.91, 1.48, 10.74], [2.99, 8.05, 11.42], [2.98, 5.17, 12.72], [2.99, 8.05, 14.01], [2.91, 1.48, 14.68], [2.94, 4.3, 15.72], [2.98, 7.07, 16.72], [2.98, 0.49, 17.62], [2.98, 3.3, 18.55], [2.98, 6.11, 19.55], [2.98, 8.94, 20.45], [2.98, 2.35, 21.39], [2.98, 5.11, 22.36], [2.98, 7.96, 23.34], [5.96, 7.96, 2.09], [5.96, 5.1, 3.07], [5.96, 2.35, 4.04], [5.96, 8.94, 4.98], [5.96, 6.11, 5.89], [5.96, 3.3, 6.89], [5.96, 0.49, 7.8], [5.96, 7.06, 8.71], [5.96, 4.29, 9.7], [5.96, 1.46, 10.7], [5.96, 8.08, 11.44], [5.96, 5.05, 12.72], [5.96, 8.07, 13.99], [5.96, 1.46, 14.73], [5.96, 4.28, 15.73], [5.96, 7.06, 16.71], [5.96, 0.49, 17.63], [5.96, 3.3, 18.53], [5.96, 6.11, 19.54], [5.96, 8.94, 20.45], [5.96, 2.35, 21.39], [5.96, 5.1, 22.36], [5.96, 7.96, 23.34], [1.49, 0.45, 3.07], [1.49, 7.06, 3.99], [1.49, 4.21, 4.97], [1.49, 1.42, 5.9], [1.49, 8.0, 6.86], [1.49, 5.21, 7.79], [1.49, 2.38, 8.82], [1.49, 8.98, 9.69], [1.49, 6.13, 10.77], [1.49, 0.3, 12.72], [1.49, 6.13, 14.66], [1.49, 8.97, 15.74], [1.49, 2.38, 16.6], [1.49, 5.21, 17.64], [1.49, 8.0, 18.57], [1.49, 1.42, 19.52], [1.49, 4.2, 20.46], [1.49, 7.06, 21.44], [1.49, 0.45, 22.36], [4.47, 0.45, 3.07], [4.47, 7.06, 3.99], [4.47, 4.2, 4.98], [4.47, 1.42, 5.9], [4.47, 8.0, 6.86], [4.45, 5.2, 7.82], [4.44, 2.36, 8.8], [4.46, 9.0, 9.7], [4.47, 6.15, 10.76], [4.4, 3.36, 11.43], [4.44, 0.47, 12.71], [4.4, 3.36, 14.0], [4.47, 6.15, 14.67], [4.46, 8.99, 15.73], [4.44, 2.36, 16.63], [4.45, 5.2, 17.6], [4.47, 8.0, 18.56], [4.47, 1.42, 19.52], [4.47, 4.2, 20.45], [4.47, 7.06, 21.44], [4.47, 0.45, 22.36], [7.45, 0.45, 3.07], [7.44, 7.06, 3.99], [7.44, 4.21, 4.98], [7.44, 1.42, 5.9], [7.44, 8.0, 6.86], [7.46, 5.2, 7.82], [7.47, 2.36, 8.8], [7.45, 8.99, 9.7], [7.44, 6.15, 10.76], [7.51, 3.36, 11.43], [7.48, 0.47, 12.72], [7.51, 3.36, 14.0], [7.44, 6.15, 14.68], [7.46, 8.99, 15.73], [7.47, 2.36, 16.63], [7.47, 5.2, 17.6], [7.45, 8.0, 18.56], [7.45, 1.42, 19.52], [7.44, 4.2, 20.45], [7.44, 7.06, 21.44], [7.45, 0.45, 22.36], [1.49, 3.04, 12.71]], "top_of_the_easiest_route_A": [[0.0, 4.36, 0.0], [0.0, 1.32, 1.29], [0.0, 1.32, 24.13], [2.98, 4.36, 0.0], [2.98, 1.32, 1.29], [2.98, 1.32, 24.13], [5.96, 4.36, 0.0], [5.96, 1.32, 1.29], [5.96, 1.32, 24.13], [1.49, 8.92, 0.0], [1.49, 6.07, 1.3], [1.49, 3.24, 1.94], [1.49, 3.24, 23.49], [1.49, 6.07, 24.12], [4.47, 8.92, 0.0], [4.47, 6.07, 1.3], [4.47, 3.24, 1.94], [4.47, 3.24, 23.49], [4.47, 6.07, 24.12], [7.45, 8.92, 0.0], [7.45, 6.07, 1.3], [7.45, 3.24, 1.94], [7.45, 3.24, 23.49], [7.45, 6.07, 24.12], [-0.0, 7.97, 2.08], [-0.0, 5.11, 3.06], [-0.01, 2.36, 4.03], [-0.01, 8.95, 4.96], [-0.01, 6.13, 5.86], [-0.01, 3.32, 6.86], [-0.01, 0.5, 7.78], [-0.01, 7.1, 8.69], [-0.0, 4.32, 9.64], [-0.02, 1.48, 10.69], [-0.02, 8.11, 11.42], [-0.0, 5.25, 12.72], [0.02, 8.04, 13.99], [0.05, 1.46, 14.72], [0.04, 4.28, 15.75], [0.01, 7.06, 16.74], [0.01, 0.48, 17.64], [0.01, 3.28, 18.56], [0.0, 6.1, 19.56], [0.01, 8.93, 20.46], [0.0, 2.35, 21.4], [0.0, 5.1, 22.37], [0.0, 7.96, 23.35], [2.98, 7.97, 2.08], [2.98, 5.11, 3.06], [2.97, 2.36, 4.03], [2.97, 8.95, 4.97], [2.97, 6.13, 5.87], [2.97, 3.32, 6.87], [2.97, 0.51, 7.79], [2.96, 7.1, 8.69], [2.92, 4.31, 9.71], [2.95, 1.53, 10.72], [2.98, 8.13, 11.43], [3.01, 5.38, 12.58], [3.0, 8.0, 14.01], [3.02, 1.26, 14.92], [3.0, 4.29, 15.87], [2.99, 7.04, 16.74], [2.99, 0.46, 17.7], [2.99, 3.27, 18.6], [2.99, 6.1, 19.57], [2.99, 8.92, 20.48], [2.98, 2.34, 21.41], [2.98, 5.1, 22.37], [2.98, 7.96, 23.35], [5.95, 7.97, 2.08], [5.95, 5.11, 3.06], [5.95, 2.36, 4.03], [5.95, 8.95, 4.96], [5.95, 6.13, 5.87], [5.94, 3.32, 6.87], [5.94, 0.51, 7.78], [5.94, 7.1, 8.69], [5.94, 4.33, 9.66], [5.93, 1.5, 10.69], [5.95, 8.12, 11.43], [6.01, 5.19, 12.66], [5.98, 8.03, 13.99], [5.98, 1.43, 14.73], [5.96, 4.27, 15.74], [5.98, 7.05, 16.74], [5.98, 0.47, 17.66], [5.97, 3.28, 18.56], [5.97, 6.1, 19.56], [5.97, 8.92, 20.47], [5.96, 2.34, 21.4], [5.96, 5.1, 22.37], [5.96, 7.96, 23.35], [1.49, 0.46, 3.06], [1.48, 7.07, 3.97], [1.48, 4.22, 4.96], [1.48, 1.44, 5.89], [1.48, 8.03, 6.84], [1.48, 5.23, 7.78], [1.48, 2.39, 8.79], [1.48, 9.01, 9.68], [1.46, 6.21, 10.71], [1.52, 0.49, 12.78], [3.08, 3.23, 13.75], [1.52, 6.09, 14.68], [1.47, 8.91, 15.77], [1.5, 2.36, 16.63], [1.48, 5.19, 17.66], [1.5, 7.99, 18.58], [1.5, 1.41, 19.54], [1.5, 4.19, 20.47], [1.49, 7.05, 21.45], [1.49, 0.44, 22.36], [4.46, 0.46, 3.06], [4.46, 7.07, 3.98], [4.46, 4.22, 4.96], [4.46, 1.44, 5.89], [4.46, 8.02, 6.84], [4.44, 5.23, 7.79], [4.44, 2.39, 8.79], [4.45, 9.02, 9.68], [4.48, 6.22, 10.71], [4.5, 3.46, 11.52], [4.46, 0.48, 12.77], [4.48, 6.07, 14.66], [4.53, 8.91, 15.78], [4.5, 2.35, 16.63], [4.5, 5.19, 17.66], [4.48, 7.99, 18.59], [4.48, 1.4, 19.54], [4.48, 4.19, 20.47], [4.48, 7.05, 21.45], [4.47, 0.44, 22.37], [7.44, 0.46, 3.06], [7.44, 7.07, 3.98], [7.44, 4.22, 4.96], [7.44, 1.44, 5.89], [7.43, 8.02, 6.84], [7.44, 5.23, 7.78], [7.43, 2.38, 8.77], [7.42, 9.0, 9.67], [7.44, 6.21, 10.74], [7.42, 3.42, 11.42], [7.46, 0.49, 12.75], [7.48, 3.38, 14.01], [7.45, 6.15, 14.73], [7.47, 9.01, 15.71], [7.46, 2.35, 16.63], [7.46, 5.16, 17.59], [7.46, 7.99, 18.57], [7.46, 1.41, 19.54], [7.46, 4.19, 20.46], [7.45, 7.05, 21.45], [7.45, 0.44, 22.36], [1.36, 3.37, 11.81]]}, "notes_on_the_results": {"doubts": ["For Mo in place of Al, with one Al vacancy, at the boundary: the final single point at its lowest form is magnetic, which lowers it by 0.17 eV in r²SCAN and 0.05 eV in RPBE, and it wasn't relaxed in that state.", "For Mo in place of Al, with one Al vacancy, in the perfect crystal: the final single point at its lowest form is magnetic, which lowers it by 0.17 eV in r²SCAN and 0.06 eV in RPBE, and it wasn't relaxed in that state.", "For Mo in place of Al, with one Al vacancy, in the perfect crystal: the final single point at its highest point in any direction is magnetic, which lowers it by 0.18 eV in r²SCAN and 0.07 eV in RPBE, and it wasn't relaxed in that state."]}, "run_times": ["search for forms and paths on the learned potential PET-MAD (155 atoms): 1,274 s on 16 vCPUs (AMD EPYC).", "r²SCAN relaxations of forms, paths and saddles in the DFT code, 7 runs (155 atoms): 11 to 159 s each on one H100.", "force constants on the learned potential PET-MAD, from which DFT's optimiser starts, 6 runs (155 atoms): 32 to 259 s each on 8 vCPUs (AMD EPYC, Intel Xeon).", "search for forms and paths on the learned potential PET-MAD, 8 runs (127 to 155 atoms): 2 to 166 s each on 8 vCPUs (AMD EPYC, Intel Xeon).", "r²SCAN single point, with a search for lower electronic states, in the DFT code, 12 runs (127 to 155 atoms): 34 to 62 s each on one H100.", "PBEsol stresses of the perfect crystal, for its lattice, in the DFT code (2 atoms): 10 s on 16 vCPUs (AMD EPYC).", "PBEsol single point, with a search for lower electronic states, in the DFT code, 6 runs (127 to 155 atoms): 20 to 33 s each on one H100.", "RPBE stresses of the perfect crystal, for its lattice, in the DFT code (2 atoms): 8 s on 16 vCPUs (AMD EPYC).", "RPBE single point, with a search for lower electronic states, in the DFT code, 6 runs (127 to 155 atoms): 21 to 38 s each on one H100.", "r²SCAN single point, with a search for lower electronic states, in the DFT code (156 atoms): 38 s on one H200.", "PBEsol single point, with a search for lower electronic states, in the DFT code (156 atoms): 18 s on one H200.", "RPBE single point, with a search for lower electronic states, in the DFT code (156 atoms): 21 s on one H200.", "r²SCAN relaxations of forms, paths and saddles in the DFT code, 4 runs (127 atoms): 193 to 660 s each on 8 vCPUs (AMD EPYC 9755).", "r²SCAN single point, with a search for lower electronic states, in the DFT code (128 atoms): 207 s on 16 vCPUs (AMD EPYC).", "PBEsol single point, with a search for lower electronic states, in the DFT code (128 atoms): 87 s on 16 vCPUs (AMD EPYC).", "RPBE single point, with a search for lower electronic states, in the DFT code (128 atoms): 80 s on 16 vCPUs (AMD EPYC)."]}